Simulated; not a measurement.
{"formula": "Sc2GeSe4", "space_group": "Fd-3m", "property": "point defect", "of": {"defect": "N on Se's site"}, "method": {"name": "r²SCAN+rVV10 supercell at one k-point, searched from several starting structures in PBEsol, corrected for its size, and set against HSE06's band edges", "program": "VASP 6.6.1, with our DFT code for the band edges and the permittivity, and pydefect 0.10.1 for the correction", "known_error": "Twenty-four acceptors' levels were 0.26 eV from measured ones on average, and mostly too deep; formation energies were 0.5 eV off for Schottky and Frenkel pairs, nearly all in halides, and a like calculation of neutral oxygen vacancies was 0.8 eV off."}, "notes": ["Charges from +3 to −1 were calculated, in a supercell of 56 atoms whose images lie 11.3 Å apart. There, at one mean-value k-point, away from Γ, VASP relaxed 14 defect structures with PBEsol, and then, with r²SCAN+rVV10, the best at each charge that the defect held. A relaxation stops, often at its first step in the second functional, once it is predicted to gain under 4 meV more in the first or 8 meV in the second, and that gain is counted. One that runs out of steps may have up to 50 meV left. The size correction (after Kumagai and Oba) uses a static permittivity of 21.", "Only the nearest neighbours are listed, so longer bonds may be left out."], "caution": "Some of these results are doubtful; see the notes after them.", "values": {"host_band_gap_eV": 1.25, "stable_charges": [0, -1], "transition_levels": [{"charges": "0/-1", "above_valence_band_eV": 0.01, "below_conduction_band_eV": 1.23, "kind": "shallow acceptor"}], "formation_energy_with_fermi_level_at_valence_band_top_eV": {"0": 1.78, "-1": 1.8}, "formation_energy_with_fermi_level_in_mid_gap_eV": 1.17, "growth_for_these_energies": {"favours_the_defect": "most", "chemical_potentials_from_elements_at_0_K_eV": {"N": -1.03, "Se": -0.48}, "in_equilibrium_with": ["the phases into which the crystal would decompose, in its place", "elemental Ge", "N₂ gas at 1000 K and 1 bar", "solid GeSe from Alexandria"]}}, "structure": {"origin_choice": 2, "cell": {"a": 11.253}, "sites": [["Sc", "16c", 0, 0, 0], ["Ge", "8b", 0.375, 0.375, 0.375], ["Se", "32e", 0.2402, 0.2402, 0.2402]], "relaxed_in": "r²SCAN+rVV10", "starting_structure": "a calculated one from the Open Quantum Materials Database"}, "ground_state": {"method": "r²SCAN+rVV10", "program": "our DFT code", "energy_above_hull_meV_per_atom": 88, "magnetic_order": "none"}, "notes_on_the_results": {"notes": ["Aligned by the mean electrostatic potential, HSE06's valence-band top lies 0.05 eV below r²SCAN+rVV10's, and its conduction-band bottom 0.38 eV above r²SCAN+rVV10's, whose gap is 0.82 eV with the supercell's settings. Unless it is said below, a deep level stays put while those edges move, so its depth changes by that edge's shift.", "The level (0/−1) is shallow: no deeper state of its hole was found by a search that began in PBEsol, and a hydrogen-like model with a calculated band mass of 0.49 free-electron masses binds it by roughly 0.015 eV.", "At a charge of −1, it has 1 Ge at 1.95 Å and 3 Sc at 2.21 Å, where Se had 1 Ge at 2.63 Å and 3 Sc at 2.71 Å, and lies 0.3 Å off the site, and one Ge atom has moved 0.9 Å towards the defect's site.", "These energies put the crystal 88 meV per atom above its competing phases of other formulas, so it is taken as level with them, which narrows the chemical potentials' range or fixes them.", "With the Fermi level at the valence-band top, the formation energy is 2.32 eV at a charge of +3, 2.02 eV at +2 and 1.79 eV at +1. By these runs those charges are never stable, and in a larger cell the defect may not keep them.", "N₂ is taken as no richer than at 1000 K and 1 bar, and all else is at 0 K. No growth is in equilibrium with so unstable a crystal. Its own atoms' chemical potentials are on average 0.09 eV higher than those that are used, and one element's may be many times that, which would shift the formation energies, but not the levels.", "The remaining notes are on the crystal's structure and ground state.", "Another structure of this formula, one built by analogy in space group Pnma, lies 16 meV per atom below the crystal.", "At its size, the gap in r²SCAN+rVV10 is typically 20 to 40% too narrow, by our tests, and can be under half the real one."]}, "run_times": {"this_property": ["Our DFT code, r²SCAN single point, 2 runs (14 atoms): 8 s (3×3×3 k-mesh) and 10 s (5×5×5 k-mesh) on 4 vCPUs (AMD EPYC).", "Our DFT code, r²SCAN single point with band energies, 3 runs (14 atoms, 4×4×4 k-mesh): from 12 s (bands at 15 k-points) to 16 s (bands at 33 k-points) on 4 vCPUs (AMD EPYC), summing to 42 s.", "Our DFT code, HSE06 single point with band energies (14 atoms, 4×4×4 k-mesh, bands at 2 k-points): 1.9 min on 16 vCPUs (AMD EPYC).", "Our DFT code, r²SCAN single point with band energies (14 atoms, 4×4×4 k-mesh, bands at 4 k-points): 9 s on 4 vCPUs (AMD EPYC).", "Our DFT code, r²SCAN DFPT Γ-point phonons, permittivity and Born charges with their ground state (14 atoms, 4×4×4 k-mesh, 6×6×6 k-mesh for the density and further k-points of its own for the field's response): 73 s on 16 vCPUs (AMD EPYC).", "pydefect, finite-size charge corrections, 17 runs: 2 to 4 s each on 4 vCPUs, summing to 46 s.", "Its runs, timed or not, include those on the perfect crystal, and any on an element, but not those behind its hull of competing phases."]}}